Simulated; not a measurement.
{"formula": "Sc4ZrIn5", "space_group": "P4/mmm", "property": "orbital make-up of the electronic states", "method": {"name": "r²SCAN, with Löwdin's projections of the states", "program": "our DFT code", "known_error": "In our tests on 61 crystals, our DFT code and VASP agreed within 0.05 eV on a centre and 1 point on a share nine times in ten, but another choice of orbitals often changes a share by 10 to 60% of itself, and typically moves a centre by 0.1 eV, or by 0.3 for an early metal's d and 0.7 for a metal's p."}, "notes": ["Our DFT code projects the states on free atoms' orbitals, made orthogonal by Löwdin's method, and our own script averages over energy, so counts and shares are approximate.", "A shell's centre is the mean energy of the middle 80% of its filled states, over all its element's atoms, and its marks are the means around their 10% and 90% points. Its count includes its share of the bonds, so a formally empty shell has one too.", "Energies are from the Fermi level, and states are counted down to −17 eV. A shell may have gaps between its marks, so its centre is a mean and needn't be a level. Weight in a distant band can pull a mark far out, and the centre too.", "Densities of states are of both spins, and are converged to about 5%, except beside narrow peaks and in dips. Those at the Fermi level are averaged over about 0.1 eV, so beside a steep edge they take in its tail.", "The rest of the states lies in shells that aren't named, such as most elements' outer s, or in no orbital, as between the atoms. Most metals' empty p shells aren't projected on, so their neighbours' counts and shares take in part of that weight.", "The d shell of Sc is wide enough to take in part of the neighbours' states, so its weight in the filled states and at the Fermi level can be too high.", "These states are calculated without spin–orbit coupling, which would split In 5p.", "The remaining notes are on the crystal's structure and ground state.", "r²SCAN can give a metal moments that are too large, or that the real one lacks, and can choose the wrong order."], "caution": "The crystal's structure or ground state is in some doubt; see the notes after the results.", "structure": {"cell": {"a": 3.177, "c": 21.961}, "sites": [["Sc", "2g", 0, 0, 0.1994], ["Sc", "2g", 0, 0, 0.3998], ["Zr", "1a", 0, 0, 0], ["In", "1d", 0.5, 0.5, 0.5], ["In", "2h", 0.5, 0.5, 0.1003], ["In", "2h", 0.5, 0.5, 0.3]], "relaxed_in": "r²SCAN", "starting_structure": "a calculated one from the Alexandria database"}, "values": {"filled_shells": {"Sc 3d": {"electrons_per_atom": 1.9, "centre_eV": -1.42, "lower_mark_eV": -4.6, "upper_mark_eV": -0.3}, "Zr 4d": {"electrons_per_atom": 3.2, "centre_eV": -1.56, "lower_mark_eV": -4.7, "upper_mark_eV": -0.3}, "In 5s": {"electrons_per_atom": 1.1, "centre_eV": -5.97, "lower_mark_eV": -8.1, "upper_mark_eV": -2.8}, "In 5p": {"electrons_per_atom": 2.4, "centre_eV": -2.59, "lower_mark_eV": -6.3, "upper_mark_eV": -0.8}}, "states_at_the_fermi_level_per_eV_per_atom": 0.5, "mean_states_per_eV_per_atom_in_ranges_from_the_fermi_level": {"−1.5 to 0 eV": 0.67, "−0.3 to 0 eV": 0.54, "0 to 0.3 eV": 0.51, "0 to 1.5 eV": 0.68}, "shares_at_the_fermi_level_percent": {"Sc 3d": 60, "Zr 4d": 17, "In 5p": 15, "In 5s": 2, "the rest": 6}, "states_at_the_fermi_level_per_eV_per_atom_of_its_element": {"Sc 3d": 0.76, "Zr 4d": 0.87, "In 5s": 0.019, "In 5p": 0.15}}, "ground_state": {"method": "r²SCAN", "program": "our DFT code", "energy_above_hull_meV_per_atom": 0, "magnetic_order": "antiferromagnetic", "kind_of_order_is_decided_in_this_method": false}, "notes_on_the_results": {"notes": ["Within 1.5 eV of the Fermi level the density of states, per eV and atom and averaged over about 0.1 eV, is highest (1.00) at +0.90 eV. Within 1.5 eV of the Fermi level it is lowest (0.44) at +0.60 eV.", "The remaining notes are on the crystal's structure and ground state.", "The magnetic order is undecided, since the lowest states are too close to rank with confidence."]}, "run_times": {"this_property": ["Our DFT code, r²SCAN single point with density of states (10 atoms, 363 k-points, 1,323-point k-mesh for the density of states, spin-polarised): 96 s on 16 vCPUs (AMD EPYC)."]}}